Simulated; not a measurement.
{"formula": "Cs2CuSbBr6", "space_group": "Fm-3m", "property": "Mössbauer parameters", "of": {"nucleus": "121Sb"}, "method": {"name": "r²SCAN+rVV10", "program": "dft", "known_error": "In our tests its isomer shifts missed 16 measured ones by 0.5 mm/s on average, and its quadrupole couplings missed 83 measured ones of various elements, three of them Sb's, by 10% in the median."}, "notes": ["The parameters are for atoms at rest. Velocities are for the γ ray of 37.13 keV.", "The isomer shift is against InSb, from the density at the nucleus by a straight line that is fitted to the measured shifts of 16 sites. In our tests that line put InSb itself at +0.47 mm/s, and not at zero. How well it ranks similar crystals hasn't been tested.", "The values leave out spin–orbit coupling.", "The remaining notes are on the crystal's structure and ground state.", "r²SCAN binds monovalent Cu in halides too weakly against divalent Cu and the metal, by 0.3 to 0.5 eV for each Cu atom in our tests against measurement. So it makes the real CuCl, CuBr and CuI unstable, and halides with less Cu too stable.", "r²SCAN+rVV10 puts Cu's and Ag's filled d levels too high, so such a compound's gap is typically 1 to 2 eV too narrow, and can close."], "structure": {"cell": {"a": 10.853}, "sites": [["Cs", "8c", 0.25, 0.25, 0.25], ["Cu", "4a", 0, 0, 0], ["Sb", "4b", 0.5, 0.5, 0.5], ["Br", "24e", 0.2413, 0, 0]], "relaxed_in": "r²SCAN+rVV10", "starting_structure": "a calculated one from the Alexandria database"}, "values": {"sites": {"Sb": {"isomer_shift_mm_per_s": -8.91, "quadrupole_coupling_mm_per_s": 0}}}, "ground_state": {"method": "r²SCAN+rVV10", "program": "dft", "energy_above_hull_meV_per_atom": 18, "magnetic_order": "none"}, "notes_on_the_results": {"notes": ["By Löwdin's projections, Sb's valence shell holds 1.95 s and 2.18 p electrons. These counts move charge from anions to cations, so they compare only between sites with like neighbours, and to about 0.03 electron. In a few test crystals an s electron was worth about −19 mm/s of shift, and a p electron +1."]}, "run_times": {"this_property": ["r²SCAN+rVV10 single point with electric field gradients (10 atoms, 5×5×5 k-mesh): 16 s on 4 vCPUs (Intel Xeon).", "r²SCAN+rVV10 single point (10 atoms, 5×5×5 k-mesh): 29 s on 4 vCPUs (Intel Xeon).", "Together these used 3.0 vCPU-minutes."]}}